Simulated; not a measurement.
{"material": "amorphous SiO₂/largely crystalline HfO₂ with an oxide layer of 75% Zr and 25% Al", "family": "dipole layers between amorphous silica and largely crystalline hafnia", "design": {"dopant": "Zr", "codopant": "Al", "share": 25}, "added_cations_1e14_per_cm2": {"Al": 1.81, "Zr": 5.44}, "method": "Learned potentials made this structure. NEP89 quenched the two films, and PET-MAD relaxed them, and then, with every mass set to 25 u, melted the middle of the stack at 5000 K, held it at 3200 K for 4.5 ps, cooled it to 1400 K in 9 ps and then to 100 K, and relaxed it. r²SCAN at 500 eV (PAW, Γ point, dipole correction) then relaxed it for up to 12 steps, towards 0.12 eV/Å. Atoms tagged 0 stayed where the potentials put them, and those tagged 2 moved as one body. The undoped stacks' and crystalline oxides' values were calculated beforehand in the DFT code, with the same PAW files. A threshold shift is the vacuum step of a blank, which is the same stack with a layer of HfO₂, less this stack's.", "check_against_measurements": "This method missed its check: for six elements, differences between mean shifts were 0.32 V off, where 0.25 was allowed and predicting no change gives 0.44. That supports a large change's direction, and not its size. The other quantities are unchecked. Measured with Al alone, in other stacks: +40 mV for each 10¹⁴/cm² (Suarez-Segovia et al., IEEE Electron Device Letters), and +0.12 V for 0.56 nm of its oxide (Zheng et al., IEEE Transactions on Electron Devices, 2022). No measured shift was compared for Zr.", "limits": "There is no silicon channel, gate metal or fixed charge, and the layer was put at the interface by hand. The potentials have no explicit long-range electrostatics. PET-MAD's energies favour large dipoles more than r²SCAN's do, so it probably exaggerates differences between layers. The slab's free faces can set its gap. The melt's height is fixed by an assumed volume for each oxide, which the added thickness mostly repeats.", "note": "This is one small glass. Its step scatters from glass to glass by 0.6 to 1.2 V, depending on the layer, so only the mean of many is a prediction. A state's shares are as the DFT code divides it among the atoms, and another division would give other shares.", "zero_of_the_shifts": "The blank only adds HfO₂ to HfO₂, which should shift nothing, yet its vacuum step lies 0.26 ± 0.05 V from that of the stack with no layer, for an unknown cause. So the zero of these shifts is unsure by about that much, and those from the blank were mostly more negative than the measured ones. This layer's mean shift is negative from the blank and positive from the stack with no layer, so the calculation doesn't show which way it moves a threshold.", "threshold_shift_of_all_cells_V": {"mean": -0.049, "standard_error": 0.066, "cells": 128, "mean_from_the_stack_with_no_layer": 0.216}, "r2SCAN": {"vacuum_step_hafnia_less_silica_eV": -2.203, "slab_gap_eV": 4.01, "highest_filled_state_shares": {"Si": 0.01, "O": 0.95, "Hf": 0.02, "Zr": 0.02, "Al": 0.0}, "lowest_empty_state_shares": {"Si": 0.0, "O": 0.39, "Hf": 0.34, "Zr": 0.27, "Al": 0.01}, "threshold_shift_V": 0.51, "largest_force_left_eV_per_angstrom": 0.09, "dopants": {"Al": {"effective_coordination_number": 4.76, "oxygen_bond_angstrom": 1.83, "share_of_its_oxygens_on_Si": 0.0, "share_of_its_oxygens_on_Hf": 1.0}, "Zr": {"effective_coordination_number": 4.92, "oxygen_bond_angstrom": 2.063, "share_of_its_oxygens_on_Si": 0.36, "share_of_its_oxygens_on_Hf": 0.68}}, "Si_O_Si_bridges": 42, "oxygens_on_one_Si": 12, "O_O_bonds": 0}, "structure_from_the_learned_potentials": {"cell_angstrom": [10.5, 10.5, 29.0], "elements": "Si O O O O O Si O O O O O Si Si O Si O O O Si O O O Si O Si Si Si O O Si Si O Si Si Si O O O Si Si O Si O O Si O O O O O Si O Si O O O O Si O Si O Si O O O O O O O O O O O O O O O Hf Hf O O O O O Hf Hf Hf Hf O O O O O O O Hf O Hf Hf O Hf O Hf Hf O O O O O Hf O O O O O O Hf O O O Hf O O Hf Hf O Hf O O Hf O Hf Hf O Hf O O O O O O Hf Hf O O Zr O O O O O O Zr O Zr O O O Al O Zr O O Zr Al Zr", "tags": "11011111001111111000010010000111011000100000100000101010101000101110011111122212122121211121221121222221222111211212211212111112221221221112221111111111111111111111111", "positions_angstrom": [[10.456, 3.114, 10.98], [0.933, 2.798, 12.205], [5.498, 1.942, 7.741], [6.277, 7.698, 11.914], [9.048, 3.98, 11.306], [4.375, 7.205, 10.087], [3.542, 5.895, 9.535], [1.463, 9.52, 13.614], [8.62, 5.064, 6.642], [3.021, 6.167, 7.948], [5.506, 2.114, 11.376], [7.257, 5.537, 13.136], [5.395, 8.343, 10.684], [7.753, 4.379, 14.139], [5.258, 5.728, 16.684], [1.069, 7.025, 10.491], [6.515, 3.842, 14.962], [2.45, 4.68, 5.739], [6.457, 4.384, 7.97], [3.416, 8.642, 6.203], [3.221, 0.674, 7.381], [8.363, 5.69, 9.163], [1.993, 8.897, 6.999], [6.089, 3.212, 6.919], [7.423, 7.833, 14.359], [8.752, 9.887, 7.264], [2.376, 6.126, 6.433], [6.188, 8.374, 7.754], [5.011, 3.895, 5.916], [3.636, 1.93, 9.85], [4.303, 3.119, 10.812], [5.212, 0.668, 12.146], [9.232, 0.253, 5.964], [9.471, 5.133, 10.198], [9.822, 3.4, 14.894], [0.744, 7.982, 7.525], [3.233, 3.182, 7.734], [9.786, 8.64, 7.436], [0.978, 7.684, 9.051], [7.53, 5.58, 7.758], [8.826, 3.444, 6.543], [0.48, 1.343, 7.582], [0.002, 1.269, 6.022], [3.533, 9.895, 5.172], [4.383, 4.505, 9.893], [3.462, 3.5, 6.135], [7.404, 2.807, 6.072], [4.726, 8.61, 7.136], [8.807, 0.345, 8.583], [3.287, 2.171, 5.228], [5.012, 6.827, 14.114], [3.953, 1.818, 8.283], [1.403, 8.231, 11.48], [2.821, 0.724, 5.775], [3.562, 3.608, 12.146], [9.991, 2.781, 5.615], [5.959, 8.273, 17.054], [9.069, 2.975, 8.085], [6.432, 6.953, 13.365], [6.768, 6.92, 7.336], [9.789, 1.638, 8.642], [0.836, 6.633, 6.595], [0.611, 8.362, 12.88], [7.237, 9.408, 7.09], [4.843, 9.803, 11.236], [10.198, 1.723, 10.192], [0.292, 4.21, 9.76], [3.229, 7.18, 5.522], [1.272, 0.677, 5.261], [10.12, 6.432, 10.907], [8.695, 3.047, 13.768], [6.278, 8.646, 9.352], [5.262, 1.776, 16.448], [3.332, 3.962, 17.942], [8.687, 1.891, 20.077], [9.953, 5.446, 23.779], [1.896, 5.452, 23.818], [7.464, 3.703, 22.01], [2.18, 5.852, 18.308], [0.748, 0.196, 23.398], [8.268, 6.652, 18.143], [9.99, 3.695, 21.821], [1.897, 8.945, 23.818], [8.789, 9.292, 17.836], [4.698, 5.458, 23.76], [7.95, 10.347, 19.407], [3.328, 8.95, 22.283], [10.123, 3.636, 19.662], [2.447, 2.842, 13.537], [0.83, 3.942, 14.586], [4.699, 1.957, 23.761], [3.63, 7.399, 18.185], [9.99, 7.197, 21.822], [4.739, 7.202, 21.801], [3.733, 2.071, 20.115], [3.482, 9.041, 20.144], [8.581, 5.453, 22.306], [8.597, 3.841, 18.352], [8.58, 1.953, 22.305], [0.748, 7.198, 23.4], [7.466, 7.205, 22.01], [5.989, 0.206, 23.393], [4.698, 8.955, 23.757], [2.227, 9.216, 17.961], [0.75, 3.697, 23.4], [2.21, 0.198, 22.0], [4.738, 3.701, 21.805], [6.175, 9.202, 19.635], [9.858, 7.524, 15.978], [0.802, 10.478, 17.405], [5.99, 3.704, 23.393], [0.634, 5.407, 19.649], [5.966, 5.76, 19.656], [7.138, 5.455, 23.823], [6.329, 1.249, 19.416], [2.212, 3.701, 22.003], [9.953, 8.954, 23.777], [9.784, 7.087, 19.598], [8.667, 5.417, 20.249], [1.9, 1.947, 23.818], [3.987, 10.357, 17.885], [5.99, 7.205, 23.39], [3.41, 5.523, 20.086], [2.426, 6.357, 16.213], [4.995, 7.51, 19.668], [7.986, 7.93, 16.537], [0.995, 7.663, 18.604], [3.329, 1.95, 22.286], [7.14, 1.957, 23.828], [7.462, 0.207, 22.011], [4.558, 3.915, 19.633], [7.138, 8.956, 23.824], [3.328, 5.452, 22.285], [4.632, 0.285, 19.735], [2.21, 7.2, 21.998], [8.58, 8.956, 22.304], [8.872, 8.795, 20.268], [3.854, 0.995, 13.12], [3.313, 3.704, 15.207], [4.737, 0.203, 21.804], [9.958, 1.947, 23.774], [9.988, 0.194, 21.819], [9.544, 0.366, 16.488], [0.571, 6.118, 15.391], [2.056, 1.514, 15.198], [0.815, 6.942, 13.652], [4.346, 7.332, 15.974], [2.634, 8.849, 16.103], [8.007, 1.119, 17.642], [9.046, 4.896, 15.172], [6.594, 0.27, 12.912], [0.95, 2.604, 18.662], [4.77, 9.577, 15.04], [2.868, 10.295, 14.623], [10.054, 2.413, 16.158], [8.173, 9.772, 13.672], [6.176, 3.683, 18.375], [9.566, 8.786, 12.677], [0.804, 4.77, 17.103], [7.491, 2.46, 18.66], [2.225, 5.898, 10.472], [1.637, 2.976, 16.821], [9.603, 0.313, 14.535], [7.644, 9.912, 15.727], [5.01, 3.796, 16.233], [7.465, 5.206, 18.848], [5.75, 10.41, 16.487]]}, "structure_after_r2SCAN": {"cell_angstrom": [10.5, 10.5, 29.0], "elements": "Si O O O O O Si O O O O O Si Si O Si O O O Si O O O Si O Si Si Si O O Si Si O Si Si Si O O O Si Si O Si O O Si O O O O O Si O Si O O O O Si O Si O Si O O O O O O O O O O O O O O O Hf Hf O O O O O Hf Hf Hf Hf O O O O O O O Hf O Hf Hf O Hf O Hf Hf O O O O O Hf O O O O O O Hf O O O Hf O O Hf Hf O Hf O O Hf O Hf Hf O Hf O O O O O O Hf Hf O O Zr O O O O O O Zr O Zr O O O Al O Zr O O Zr Al Zr", "tags": "11011111001111111000010010000111011000100000100000101010101000101110011111122212122121211121221121222221222111211212211212111112221221221112221111111111111111111111111", "positions_angstrom": [[10.342, 3.158, 10.974], [0.728, 2.864, 12.267], [5.498, 1.942, 7.741], [6.105, 7.886, 11.934], [8.93, 4.02, 11.256], [4.27, 7.322, 10.075], [3.479, 5.976, 9.548], [1.202, 9.717, 13.551], [8.62, 5.064, 6.642], [3.021, 6.167, 7.948], [5.386, 2.248, 11.427], [7.003, 5.714, 13.122], [5.276, 8.479, 10.648], [7.498, 4.573, 14.139], [4.966, 5.973, 16.703], [1.009, 7.09, 10.516], [6.277, 4.08, 15.008], [2.45, 4.68, 5.739], [6.457, 4.384, 7.97], [3.416, 8.642, 6.203], [3.221, 0.674, 7.381], [8.354, 5.747, 9.151], [1.993, 8.897, 6.999], [6.089, 3.212, 6.919], [7.19, 8.006, 14.367], [8.752, 9.887, 7.264], [2.376, 6.126, 6.433], [6.188, 8.374, 7.754], [5.011, 3.895, 5.916], [3.593, 1.977, 9.842], [4.189, 3.208, 10.797], [5.019, 0.788, 12.128], [9.232, 0.253, 5.964], [9.428, 5.19, 10.206], [9.579, 3.607, 14.83], [0.744, 7.982, 7.525], [3.233, 3.182, 7.734], [9.786, 8.64, 7.436], [0.95, 7.675, 9.049], [7.53, 5.58, 7.758], [8.826, 3.444, 6.543], [0.48, 1.343, 7.582], [0.002, 1.269, 6.022], [3.533, 9.895, 5.172], [4.33, 4.597, 9.906], [3.462, 3.5, 6.135], [7.404, 2.807, 6.072], [4.726, 8.61, 7.136], [8.807, 0.345, 8.583], [3.287, 2.171, 5.228], [4.774, 7.024, 14.123], [3.953, 1.818, 8.283], [1.263, 8.357, 11.457], [2.821, 0.724, 5.775], [3.362, 3.693, 12.087], [9.991, 2.781, 5.615], [5.671, 8.532, 17.065], [9.069, 2.975, 8.085], [6.194, 7.134, 13.376], [6.768, 6.92, 7.336], [9.789, 1.638, 8.642], [0.836, 6.633, 6.595], [0.399, 8.53, 12.81], [7.237, 9.408, 7.09], [4.716, 9.956, 11.147], [10.184, 1.757, 10.191], [0.259, 4.269, 9.801], [3.229, 7.18, 5.522], [1.272, 0.677, 5.261], [10.066, 6.478, 10.941], [8.417, 3.235, 13.752], [6.235, 8.686, 9.352], [4.958, 2.012, 16.442], [3.014, 4.207, 17.917], [8.332, 2.189, 20.044], [9.588, 5.729, 23.739], [1.531, 5.735, 23.779], [7.099, 3.987, 21.971], [1.843, 6.116, 18.275], [0.383, 0.479, 23.359], [7.933, 6.906, 18.116], [9.625, 3.979, 21.782], [1.532, 9.228, 23.779], [8.51, 9.532, 17.818], [4.332, 5.741, 23.72], [7.615, 10.608, 19.37], [2.963, 9.234, 22.244], [9.761, 3.9, 19.62], [2.259, 3.03, 13.536], [0.587, 4.148, 14.547], [4.334, 2.24, 23.722], [3.313, 7.654, 18.147], [9.625, 7.481, 21.783], [4.374, 7.486, 21.762], [3.392, 2.342, 20.081], [3.133, 9.321, 20.098], [8.216, 5.737, 22.267], [8.253, 4.113, 18.296], [8.215, 2.237, 22.266], [0.383, 7.482, 23.361], [7.101, 7.489, 21.971], [5.624, 0.489, 23.354], [4.333, 9.238, 23.718], [1.925, 9.476, 17.934], [0.384, 3.98, 23.361], [1.845, 0.481, 21.961], [4.373, 3.984, 21.766], [5.839, 9.48, 19.635], [9.559, 7.725, 15.955], [0.52, 10.764, 17.39], [5.625, 3.988, 23.354], [0.263, 5.671, 19.575], [5.613, 6.037, 19.628], [6.773, 5.738, 23.783], [5.999, 1.515, 19.369], [1.847, 3.984, 21.964], [9.588, 9.237, 23.738], [9.445, 7.365, 19.551], [8.307, 5.695, 20.212], [1.534, 2.23, 23.778], [3.698, 10.604, 17.839], [5.625, 7.488, 23.351], [3.051, 5.794, 20.051], [2.14, 6.592, 16.19], [4.662, 7.793, 19.626], [7.697, 8.173, 16.526], [0.681, 7.929, 18.582], [2.964, 2.233, 22.247], [6.775, 2.24, 23.789], [7.097, 0.49, 21.972], [4.204, 4.192, 19.599], [6.772, 9.24, 23.784], [2.963, 5.736, 22.246], [4.302, 0.57, 19.689], [1.844, 7.484, 21.959], [8.215, 9.239, 22.265], [8.518, 9.063, 20.236], [3.648, 1.104, 13.076], [3.06, 3.952, 15.189], [4.372, 0.487, 21.765], [9.592, 2.23, 23.735], [9.623, 0.477, 21.78], [9.258, 0.6, 16.46], [0.291, 6.341, 15.355], [1.831, 1.726, 15.18], [0.582, 7.132, 13.621], [4.056, 7.574, 15.966], [2.317, 9.08, 16.083], [7.692, 1.361, 17.604], [8.808, 5.099, 15.13], [6.358, 0.385, 12.953], [0.604, 2.874, 18.64], [4.475, 9.75, 15.039], [2.589, 10.489, 14.582], [9.783, 2.627, 16.103], [7.97, 9.907, 13.626], [5.842, 3.942, 18.375], [9.349, 8.933, 12.586], [0.514, 4.999, 17.053], [7.159, 2.715, 18.604], [2.184, 5.985, 10.524], [1.343, 3.201, 16.804], [9.39, 0.44, 14.519], [7.372, 10.134, 15.685], [4.735, 4.04, 16.234], [7.111, 5.471, 18.814], [5.482, 10.648, 16.427]]}, "run_times": ["melt and quench of 2 cells with the learned potential PET-MAD, 64 runs (167 atoms): 2,811 to 7,148 s each on 4 vCPUs (AMD EPYC, Intel Xeon).", "r²SCAN relaxation, 128 runs (167 atoms): 130 to 963 s each on 16 vCPUs (AMD EPYC, Intel Xeon).", "HSE06 single point, 4 runs (167 atoms): 444 to 1,041 s each on 16 vCPUs (AMD EPYC, Intel Xeon)."]}